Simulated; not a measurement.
{"formula": "Cd2PdNpO6", "space_group": "C2/m", "property": "relaxed structure and formation energy", "method": {"name": "r²SCAN", "program": "dft", "known_error": "On compounds of Pa to Cm in our tests, with or without rVV10, it missed over 50 measured formation enthalpies by 0.07 to 0.08 eV per atom and 147 volumes by 2.2% on average."}, "notes": ["A learned potential took the relaxation's first steps, and DFT finished it. No distortion of lower symmetry was looked for, except any that an order of spins or orbitals brings, so the crystal may be unstable against one.", "The values with spin–orbit coupling rest on a further run, with no atom moved and the spins started along c. All the others leave it out. With Pa to Cm we haven't tested the coupling's effect on the formation energy against measurement, and it can differ much between functionals and between programs.", "The hull is built from a list of measured and predicted phases of these elements, in the same method. Most of those were relaxed by a learned potential and then loosely by DFT, which in a few left the potential's cell as it was.", "In our tests the cohesive energies of 22 transition metals missed by 0.4 eV per atom on average, and a compound carries its elements' errors in proportion.", "In our tests the cohesive energies of Th to Cm missed by up to 1 eV per atom.", "A label such as O1 counts that element's sites, in the structure's order.", "Our list of phases has no other structure of this formula, so none was compared.", "A partly filled 5f shell has several states in r²SCAN, and a calculation can end in one that is up to 0.1 eV per atom above the lowest, with another gap and another ranking of the magnetic orders.", "The moments on neptunium are the spins alone, without the orbital moment, which opposes the spin and is usually as large or larger. The real moments on neptunium, and their order, may be quite different, or they may vanish.", "Neptunium has no stable isotope, so this crystal is radioactive.", "r²SCAN can choose the wrong magnetic order, or give one to a crystal that really has none."], "caution": "Some of these results are doubtful; see the notes after them.", "structure": {"cell": {"a": 10.873, "b": 5.629, "c": 5.041, "beta": 116.11}, "sites": [["Cd", "4i", 0.2398, 0, 0.6852], ["Pd", "2a", 0, 0, 0], ["Np", "2d", 0, 0.5, 0.5], ["O", "4i", 0.3269, 0, 0.1607], ["O", "8j", 0.0918, 0.2384, 0.3241]], "relaxed_in": "r²SCAN", "before_relaxation": {"source": "a calculated one from the Alexandria database", "space_group": "C2/m", "cell": {"a": 11.121, "b": 5.7, "c": 5.139, "beta": 116.93}, "sites": [["Cd", "4i", 0.2425, 0, 0.6829], ["Pd", "2a", 0, 0, 0], ["Np", "2d", 0, 0.5, 0.5], ["O", "4i", 0.3286, 0, 0.1575], ["O", "8j", 0.09, 0.2386, 0.3267]]}}, "values": {"formation_energy_eV_per_atom": -1.828, "energy_above_hull_meV_per_atom": 29, "cohesive_energy_eV_per_atom": 4.59, "band_gap_eV": 1.03, "gap_is_direct": false, "least_direct_gap_eV": 1.15, "density_g_per_cm3": 7.96, "volume_Å3_per_atom": 13.85, "magnetic_order": "ferromagnetic", "kind_of_order_is_decided_in_this_method": false, "net_moment_μB_per_formula_unit": 1.0, "formation_energy_with_spin_orbit_eV_per_atom": -1.854, "band_gap_with_spin_orbit_eV": 1.03, "dimensions_of_bonding": 3, "is_polar": false, "nearest_neighbours_Å": {"Np–O": 1.91, "Pd–O": 2.01, "Cd–O": 2.16}, "neighbours": {"Cd": "5 O (1 at 2.16, 2 at 2.26 and 2 at 2.37 Å) [distorted CdO₅ square pyramid]", "Pd": "4 O at 2.01 Å [PdO₄ square, angles 84 to 96°]", "Np": "6 O (2 at 1.91 and 4 at 2.17 Å, the nearest two 180° apart) [NpO₆ octahedron, uneven bonds, angles 85 to 95°]", "O1": "1 Np at 1.91 Å and 1 Cd at 2.16 Å", "O2": "1 Pd at 2.01 Å, 1 Np at 2.17 Å and 2 Cd at 2.26 and 2.37 Å"}, "shortest_distances_of_other_pairs_Å": {"Cd–Pd": 3.29, "Cd–Np": 3.35, "Cd–Cd": 3.44, "Pd–Np": 3.78}, "lowest_mixture_of_other_formulas": [{"formula": "Cd3NpO6", "space_group": "P2_1/c", "share_of_atoms": 0.5, "formation_energy_eV_per_atom": -1.993, "structure_is_by_analogy": true}, {"formula": "CdNpO4", "space_group": "Cmmm", "share_of_atoms": 0.3, "formation_energy_eV_per_atom": -2.478, "structure_is_by_analogy": true}, {"formula": "PdO", "space_group": "P4_2/mmc", "share_of_atoms": 0.2, "formation_energy_eV_per_atom": -0.586, "structure_is_from": "the Materials Project"}], "energy_above_that_mixture_meV_per_atom": 29}, "notes_on_the_results": {"notes": ["Another state ties with parallel spins, which are shown by convention.", "Through its 5 O, Cd shares edges with 2 Cd, 1 Pd and 1 Np, and corners with 2 Pd and 3 Np. Through its 4 O, Pd shares edges with 2 Cd, and corners with 4 Cd and 4 Np. Through its 6 O, Np shares edges with 2 Cd, and corners with 6 Cd and 4 Pd.", "The formation energy is relative to hcp Cd, fcc Pd (ferromagnetic in r²SCAN, unlike the real metal; the moments lower that metal by about 10 meV per Pd atom), α-Np and O₂ molecules.", "The magnetic order is undecided, since the lowest states are too close to rank with confidence.", "The gap depends on the order: in r²SCAN and on the same k-points, another state, with opposed spins and no net moment, has a gap that is 0.08 eV wider.", "The band gap runs from the top of the valence bands at the zone-boundary point k = (0.5, 0.5, 0) in the minority spin to the bottom of the conduction bands at the zone-boundary point k = (1, 0, −0.5) in the other. The least direct gap within one spin lies at the zone-boundary point k = (1, 0, −0.5). r²SCAN puts the filled 5f levels of neptunium too high and the empty ones too low, so the real gap may be much wider than r²SCAN's, as it was by 1.5 to 2 eV in our tests of three dioxides. Here k is in the reciprocal axes of the conventional cell."]}, "run_times": {"relaxation_and_ground_state": ["The learned potential PET-OMat, first guess at the structure, which DFT may not use (10 atoms): 11 s on 4 vCPUs (AMD EPYC).", "r²SCAN single point, 10 runs: from 5 s (10 atoms, 48 k-points, light settings) to 62 s (20 atoms, 24 k-points, spin-polarised, light settings) on 4 vCPUs, summing to 4.5 min.", "r²SCAN single point, 9 runs (spin-polarised): from 13 s (10 atoms, 320 k-points) to 1.7 min (20 atoms, 160 k-points) on 16 vCPUs, summing to 5.0 min.", "r²SCAN relaxation (10 atoms, 72 k-points, spin-polarised, 9 steps): 66 s on 16 vCPUs (Intel Xeon).", "r²SCAN single point with band energies, 2 runs (10 atoms, 320 k-points, spin-polarised): 14 s (bands at 113 k-points) and 36 s (bands at 32 k-points) on 16 vCPUs.", "r²SCAN single point with band energies (10 atoms, 48 k-points, bands at 13 k-points, spin-polarised): 48 s on 4 vCPUs (Intel Xeon).", "r²SCAN+SOC single point with band energies (10 atoms, 48 k-points, bands at 13 k-points): 53 s on 16 vCPUs (Intel Xeon).", "Together these used 2.5 vCPU-hours."]}}